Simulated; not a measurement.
{"series": "Pt(CH3)3(Cp)* + H* → Pt(CH3)3* + CpH* (CpH is cyclopentadiene, C5H6) (Cp is cyclopentadienyl, C5H5), on the clean faces of conductors", "what_changes": "the face", "about": "These values are gathered from the members' own records, and the series may have further members that aren't given here. A pair of members is compared in the methods that have both. The methods disagree on it if two put it in opposite orders, each by more than any stated margin, and it's otherwise too close to tell if one is within that margin. Signs are counted likewise. A percentage is null where the mean size is within the margin. Agreement between methods doesn't show that they're right.", "quantities": [{"quantity": "the reaction's energy, in eV", "methods_and_checks": ["Plane-wave PAW DFT. rev-vdW-DF2 made the structures and vibrations, from starts that learned potentials proposed, and r²SCAN+rVV10, optB88-vdW and RPBE are single points on those structures. optB88-vdW is close kin to rev-vdW-DF2, so their agreement shows little, and RPBE has no dispersion, so it binds large fragments too weakly. A star marks what is adsorbed. Each fragment is alone in its cell on a clean face, where a film that grows is crowded and rough. Energies are electronic, with no zero-point energy unless they say so. Against 9 binding energies of H, O and small molecules on Ru, Rh and Ir, derived from measurements, the mean absolute error was 0.33 eV (29% of the mean size) in rev-vdW-DF2, 0.49 (43%) in r²SCAN+rVV10, 0.33 (29%) in optB88-vdW and 0.29 (25%) in RPBE. In rev-vdW-DF2, all of them were too strong. RPBE's error is mostly that of NH₃ and two alkanes, which it binds too weakly or not at all. In rev-vdW-DF2, 7 differences between them of over 0.2 eV (0.61 on average) were 25% off, and 100% had the right sign. So rev-vdW-DF2 missed our pass mark (0.2 eV and 25%, with differences under 50% off and 85% right in sign). Trends between faces are barely tested. No measured case had a halogen, a precursor or a large ligand, or was on Mo or a compound. In all 26 whole reactions that were checked against tabulated enthalpies (of metal halides, carbonyls and RuO₄), all four methods put the way from the gaseous precursor to the film too far uphill, by a mean 1.6 to 1.9 eV a molecule (47% to 57% of the mean size). Their spread doesn't show this error, and how it's shared among the steps is unknown."], "members": [{"member": "Pt(111)", "note": "Pt(CH3)3(Cp)* is taken as it lands from the gas, with no full bond from its Pt to the slab. A form with one may be much lower, and may be the one in which it lands on another face.", "rev-vdW-DF2": -2.26, "r²SCAN+rVV10": -2.42, "optB88-vdW": -2.32, "RPBE": -1.77}, {"member": "PtSi(011)", "note": "Pt(CH3)3(Cp)* is taken as it lands from the gas, with no full bond from its Pt to the slab. A form with one may be much lower, and may be the one in which it lands on another face.", "rev-vdW-DF2": -2.29, "r²SCAN+rVV10": -2.53, "optB88-vdW": -2.24, "RPBE": -1.82}], "agreement": {"margin": 0.05, "all methods but RPBE": {"on_each_member's_sign": {"agree": 2, "disagree": 0}, "on_each_pair's_order": {"agree": 0, "disagree": 1}}, "all methods": {"on_each_member's_sign": {"agree": 2, "disagree": 0}, "on_each_pair's_order": {"agree": 0, "disagree": 1}}, "r²SCAN+rVV10 against rev-vdW-DF2": {"on_each_member's_sign": {"agree": 2, "disagree": 0}, "on_each_pair's_order": {"agree": 0, "disagree": 0, "too_close_to_tell": 1}, "mean_difference": -0.2, "mean_absolute_difference_as_percent_of_the_mean_size": 8.8, "mean_absolute_difference_in_changes_between_members_as_percent_of_their_mean_size": null}, "optB88-vdW against rev-vdW-DF2": {"on_each_member's_sign": {"agree": 2, "disagree": 0}, "on_each_pair's_order": {"agree": 0, "disagree": 0, "too_close_to_tell": 1}, "mean_difference": -0.005, "mean_absolute_difference_as_percent_of_the_mean_size": 2.4, "mean_absolute_difference_in_changes_between_members_as_percent_of_their_mean_size": null}, "RPBE against rev-vdW-DF2": {"on_each_member's_sign": {"agree": 2, "disagree": 0}, "on_each_pair's_order": {"agree": 0, "disagree": 0, "too_close_to_tell": 1}, "mean_difference": 0.48, "mean_absolute_difference_as_percent_of_the_mean_size": 21.1, "mean_absolute_difference_in_changes_between_members_as_percent_of_their_mean_size": null}}}, {"quantity": "the barrier, as the rise from the reactants to the highest of them, the top and the products, in eV", "methods_and_checks": ["Plane-wave PAW DFT. rev-vdW-DF2 made the structures and vibrations, from starts that learned potentials proposed, and r²SCAN+rVV10, optB88-vdW and RPBE are single points on those structures. optB88-vdW is close kin to rev-vdW-DF2, so their agreement shows little, and RPBE has no dispersion, so it binds large fragments too weakly. A star marks what is adsorbed. Each fragment is alone in its cell on a clean face, where a film that grows is crowded and rough. Energies are electronic, with no zero-point energy unless they say so. Against 15 barriers of small molecules on Ru, Rh, Ir and NiAl, derived from measurements (three are those of functionals that match molecular beams, one of them RPBE), the mean absolute error was 0.41 eV (46% of the mean size) in rev-vdW-DF2, 0.50 (55%) in r²SCAN+rVV10, 0.35 (39%) in optB88-vdW and 0.16 (18%) in RPBE. On average rev-vdW-DF2 put the 7 from the gas 0.56 eV (77%) too low, the 5 splittings on the surface 0.29 eV (31%) too low and the 3 recombinations 0.28 eV (22%) too high. In rev-vdW-DF2, 29 differences between them of over 0.2 eV (0.87 on average) were 58% off, and 86% had the right sign. So rev-vdW-DF2 missed our pass mark (0.2 eV and 25%, with differences under 50% off and 85% right in sign). RPBE met it. Trends between faces are barely tested. No measured case had a halogen, a precursor or a large ligand, or was on Mo or a silicide. In all 26 whole reactions that were checked against tabulated enthalpies (of metal halides, carbonyls and RuO₄), all four methods put the way from the gaseous precursor to the film too far uphill, by a mean 1.6 to 1.9 eV a molecule (47% to 57% of the mean size). Their spread doesn't show this error, and how it's shared among the steps is unknown."], "members": [{"member": "Pt(111)", "note": "On the lowest proposed path DFT couldn't converge this step's saddle, so the barrier is only an estimate, which may be too high or too low. Pt(CH3)3(Cp)* is taken as it lands from the gas, with no full bond from its Pt to the slab. A form with one may be much lower, and may be the one in which it lands on another face.", "r²SCAN+rVV10": 0.7, "optB88-vdW": 0.7, "RPBE": 0.79}, {"member": "PtSi(011)", "note": "On the lowest proposed path DFT couldn't converge this step's saddle, so the barrier is only an estimate, which may be too high or too low. Pt(CH3)3(Cp)* is taken as it lands from the gas, with no full bond from its Pt to the slab. A form with one may be much lower, and may be the one in which it lands on another face. ", "r²SCAN+rVV10": 1.26, "optB88-vdW": 1.28, "RPBE": 1.37}]}]}